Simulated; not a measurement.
{"formula": "C12H20N10O6Zn", "space_group": "P-1", "property": "effective masses", "method": {"name": "r²SCAN+rVV10 without spin–orbit coupling or phonons, as the bare bands' conductivity masses, averaged over each edge's carriers at 300 K", "program": "The DFT code and BoltzTraP2 26.3.1"}, "notes": ["A carrier's mass is the harmonic mean over directions.", "The distance to the next band is the least at one k-point, among the states within 0.1 eV of the edge.", "A density-of-states mass gives the effective density of states at 300 K, and can lie under the conductivity mass where a band isn't parabolic.", "Values are capped at 50 mₑ. A heavier mass is only rough, and the interpolation's noise can make it far too light.", "Coordinates of k are in the reciprocal axes of the conventional cell.", "The remaining notes are on the crystal's structure and ground state.", "In a crystal of molecules, the gap in r²SCAN+rVV10 was typically 35 to 45% narrower than by G₀W₀ in our tests."], "caution": "Some of these results are doubtful; see the notes after them.", "structure": {"cell": {"a": 7.011, "b": 7.597, "c": 8.618, "alpha": 87.62, "beta": 88.69, "gamma": 81.66}, "sites": [["Zn", "1a", 0, 0, 0], ["C", "2i", 0.1348, 0.89, 0.6757], ["C", "2i", 0.1674, 0.6558, 0.8544], ["C", "2i", 0.1827, 0.7782, 0.5541], ["C", "2i", 0.2167, 0.5343, 0.7403], ["C", "2i", 0.2223, 0.5949, 0.5855], ["C", "2i", 0.2661, 0.4688, 0.4626], ["O", "2i", 0.164, 0.839, 0.1682], ["O", "2i", 0.2173, 0.1651, 0.975], ["O", "2i", 0.4856, 0.0986, 0.7495], ["N", "2i", 0.1244, 0.8312, 0.8239], ["N", "2i", 0.2366, 0.5046, 0.3106], ["N", "2i", 0.2932, 0.3516, 0.2424], ["N", "2i", 0.3392, 0.2973, 0.4879], ["N", "2i", 0.3547, 0.2285, 0.3485], ["H", "2i", 0.1021, 0.0327, 0.6552], ["H", "2i", 0.1584, 0.6115, 0.9751], ["H", "2i", 0.1658, 0.7151, 0.2083], ["H", "2i", 0.1895, 0.8336, 0.4368], ["H", "2i", 0.2428, 0.394, 0.7724], ["H", "2i", 0.255, 0.2362, 0.0585], ["H", "2i", 0.2957, 0.8634, 0.1869], ["H", "2i", 0.3272, 0.1325, 0.9034], ["H", "2i", 0.436, 0.1706, 0.6566], ["H", "2i", 0.4674, 0.0218, 0.2888]], "relaxed_in": "r²SCAN+rVV10", "starting_structure": "a measured one from the Crystallography Open Database"}, "values": {"electron_mass_mₑ": 18, "electron_masses_by_direction_mₑ": {"at 10° from a": 12, "at 21° from [011]": 14, "at 22° from [01−1]": "over 50"}, "electron_density_of_states_mass_mₑ": 13, "effective_density_of_conduction_states_at_300_K_per_cm3": 1.2e+21, "conduction_bottom_at": "zone-boundary point k = (0.5, 0.5, 0)", "distance_to_the_next_conduction_band_eV": 0.09, "hole_mass_mₑ": 17, "hole_masses_by_direction_mₑ": {"at 6° from [011]": 8.2, "at 13° from [01−1]": 27, "at 3° from a": "over 50"}, "hole_density_of_states_mass_mₑ": 12, "effective_density_of_valence_states_at_300_K_per_cm3": 1.1e+21, "valence_top_at": "zone-boundary point k = (0.5, 0, 0)", "distance_to_the_next_valence_band_eV": 0.06}, "ground_state": {"method": "r²SCAN+rVV10", "program": "dft", "energy_above_hull_meV_per_atom": 194, "magnetic_order": "none"}, "notes_on_the_results": {"notes": ["Electrons, whose edge lies at the zone-boundary point k = (0.5, 0.5, 0): 12.2 mₑ at 10° from a, 14.0 at 21° from [011] and 78 at 22° from [01−1], with a harmonic mean of 18.0. Their density-of-states mass, with all bands and valleys, is 12.9 mₑ. At the edge's own wavevector, the next band lies 0.27 eV higher. Among the states within 0.1 eV of the edge, that vertical distance falls to about 0.09 eV.", "Holes, whose edge lies at the zone-boundary point k = (0.5, 0, 0): 8.24 mₑ at 6° from [011], 26.6 at 13° from [01−1] and 68 at 3° from a, with a harmonic mean of 17.3. Their density-of-states mass, with all bands and valleys, is 12.3 mₑ. At the edge's own wavevector, the next band lies 0.13 eV lower. Among the states within 0.1 eV of the edge, that vertical distance falls to about 0.06 eV.", "HSE06 puts the valence top at zone-boundary point k = (0.5, 0.5, 0.5), so the holes' masses may differ from these."], "on_the_method": {"known_error": "We have no test on crystals of molecules or on bands as narrow as its electrons' and holes', whose masses depend strongly on the functional, and whose real carriers often hop as small polarons."}}, "run_times": {"this_property": ["r²SCAN+rVV10 single point with band energies, 5 runs (49 atoms, 24 k-points): from 13 s (bands at 1 k-point) to 55 s (bands at 320 k-points) on 16 vCPUs (Intel Xeon), summing to 2.8 min.", "BoltzTraP2, band interpolation and Boltzmann transport (49 atoms, 7 bands, 328 irreducible k-points): 4 s on 4 vCPUs (Intel Xeon).", "Together these used 46 vCPU-minutes."]}}